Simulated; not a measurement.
{"material": "amorphous SiO₂/largely crystalline HfO₂ with an oxide layer of Ag", "family": "dipole layers between amorphous silica and largely crystalline hafnia", "design": {"dopant": "Ag", "codopant": null, "share": 50}, "added_cations_1e14_per_cm2": {"Ag": 7.26}, "method": "Learned potentials made this structure. NEP89 quenched the two films, and PET-MAD relaxed them, and then, with every mass set to 25 u, melted the middle of the stack at 5000 K, held it at 3200 K for 4.5 ps, cooled it to 1400 K in 9 ps and then to 100 K, and relaxed it. r²SCAN at 500 eV (PAW, Γ point, dipole correction) then relaxed it for up to 12 steps, towards 0.12 eV/Å. Atoms tagged 0 stayed where the potentials put them, and those tagged 2 moved as one body. The undoped stacks' and crystalline oxides' values were calculated beforehand in the DFT code, with the same PAW files. A threshold shift is the vacuum step of a blank, which is the same stack with a layer of HfO₂, less this stack's.", "check_against_measurements": "This method missed its check: for six elements, differences between mean shifts were 0.32 V off, where 0.25 was allowed and predicting no change gives 0.44. That supports a large change's direction, and not its size. The other quantities are unchecked. No measured shift was compared for Ag.", "limits": "There is no silicon channel, gate metal or fixed charge, and the layer was put at the interface by hand. The potentials have no explicit long-range electrostatics. PET-MAD's energies favour large dipoles more than r²SCAN's do, so it probably exaggerates differences between layers. The slab's free faces can set its gap. The melt's height is fixed by an assumed volume for each oxide, which the added thickness mostly repeats.", "note": "This is one small glass. Its step scatters from glass to glass by 0.6 to 1.2 V, depending on the layer, so only the mean of many is a prediction. A state's shares are as the DFT code divides it among the atoms, and another division would give other shares.", "zero_of_the_shifts": "The blank only adds HfO₂ to HfO₂, which should shift nothing, yet its vacuum step lies 0.26 ± 0.05 V from that of the stack with no layer, for an unknown cause. So the zero of these shifts is unsure by about that much, and those from the blank were mostly more negative than the measured ones.", "threshold_shift_of_all_cells_V": {"mean": -0.943, "standard_error": 0.082, "cells": 121, "mean_from_the_stack_with_no_layer": -0.669}, "r2SCAN": {"vacuum_step_hafnia_less_silica_eV": -0.479, "slab_gap_eV": 1.884, "highest_filled_state_shares": {"O": 0.34, "Si": 0.02, "Hf": 0.01, "Ag": 0.62}, "lowest_empty_state_shares": {"O": 0.37, "Si": 0.02, "Hf": 0.03, "Ag": 0.59}, "threshold_shift_V": -1.907, "largest_force_left_eV_per_angstrom": 0.088, "dopants": {"Ag": {"effective_coordination_number": 2.8, "oxygen_bond_angstrom": 2.261, "share_of_its_oxygens_on_Si": 0.6, "share_of_its_oxygens_on_Hf": 0.67}}, "Si_O_Si_bridges": 41, "oxygens_on_one_Si": 13, "O_O_bonds": 0}, "structure_from_the_learned_potentials": {"cell_angstrom": [10.5, 10.5, 29.0], "elements": "O Si Si Si O O O Si O O O Si Si O Si O Si Si Si O Si O O Si O O O Si Si O O O O O Si O O Si O O Si O O O O Si O O Si O O O O Si O Si O O O Si Si O O Si O O O O O O O O Hf O O Hf O O O O Hf O O Hf Hf O Hf O O O Hf O Hf O O O O O Hf O Hf O O O Hf O O Hf O O Hf Hf O O Hf O O O O Hf Hf O O O O Hf O Hf O O Hf O O O Hf O O O Hf O Hf O O Hf Ag Ag Ag O Ag O O O Ag Ag Ag Ag", "tags": "111000111110010001101110010110011100010110000011001010110000011100100001212122111212211222111112212121112212111121222211221111222212112222221121111111111111", "positions_angstrom": [[3.864, 3.627, 12.841], [4.868, 3.537, 11.571], [6.6, 7.127, 9.375], [1.159, 3.825, 6.21], [6.919, 7.622, 6.226], [6.469, 1.469, 6.447], [10.35, 4.086, 10.13], [9.439, 3.499, 11.359], [2.471, 6.971, 14.953], [7.154, 0.209, 11.245], [3.191, 8.081, 10.733], [8.874, 3.632, 6.536], [10.361, 4.846, 8.711], [5.899, 1.581, 15.955], [3.841, 4.795, 6.014], [1.033, 4.197, 7.797], [7.846, 0.888, 7.125], [8.209, 0.988, 10.251], [3.226, 9.656, 10.358], [4.77, 3.497, 5.615], [7.358, 5.588, 11.698], [8.27, 2.544, 10.704], [3.704, 0.154, 15.198], [8.081, 8.376, 7.11], [1.217, 0.791, 8.447], [8.681, 4.732, 12.055], [1.856, 8.238, 7.628], [5.384, 0.23, 15.228], [0.525, 10.452, 9.642], [8.982, 2.022, 6.829], [10.392, 9.069, 9.08], [6.085, 4.546, 11.835], [5.766, 7.866, 10.532], [7.33, 6.848, 12.656], [2.26, 1.358, 7.344], [3.602, 4.779, 7.613], [3.718, 9.927, 8.837], [1.357, 6.946, 16.062], [2.317, 4.683, 5.422], [5.287, 1.96, 11.533], [5.76, 0.509, 12.025], [7.567, 8.204, 8.669], [1.594, 2.268, 6.195], [10.159, 4.002, 5.584], [4.715, 6.122, 5.692], [6.066, 3.047, 6.498], [4.545, 7.374, 12.983], [4.523, 9.927, 11.47], [0.318, 7.854, 8.103], [0.245, 6.421, 8.877], [1.793, 10.303, 10.69], [8.157, 9.908, 6.568], [0.498, 5.53, 16.083], [4.162, 3.597, 8.556], [10.313, 2.873, 12.562], [4.59, 8.012, 11.595], [7.372, 3.883, 5.974], [3.384, 2.216, 8.156], [7.768, 0.681, 8.71], [3.17, 9.232, 7.461], [5.41, 7.195, 6.702], [4.13, 3.877, 10.145], [7.432, 5.957, 10.098], [2.881, 0.44, 16.576], [5.585, 6.609, 8.217], [2.811, 0.039, 6.568], [5.813, 0.253, 13.612], [9.612, 7.793, 6.982], [8.996, 4.578, 7.858], [4.389, 8.449, 6.77], [5.712, 3.369, 8.07], [4.115, 0.723, 17.648], [4.202, 0.065, 23.15], [9.796, 3.575, 17.742], [5.675, 0.066, 21.765], [3.225, 0.068, 19.47], [2.91, 8.822, 23.522], [8.195, 7.064, 21.57], [5.862, 9.384, 16.038], [7.051, 8.718, 19.897], [0.532, 1.969, 18.104], [8.198, 3.565, 21.572], [9.578, 1.864, 19.652], [4.203, 3.565, 23.152], [6.787, 5.318, 22.056], [1.817, 8.779, 19.848], [0.506, 5.242, 18.298], [5.67, 7.066, 21.762], [0.104, 1.815, 23.573], [0.103, 8.816, 23.575], [5.819, 1.897, 18.163], [7.038, 5.353, 19.847], [8.421, 3.536, 19.478], [6.96, 0.088, 18.113], [1.935, 6.901, 17.686], [2.949, 0.066, 21.564], [5.35, 8.814, 23.578], [10.045, 0.11, 17.915], [9.455, 3.565, 23.153], [4.413, 8.935, 19.443], [1.536, 5.32, 22.051], [1.772, 1.612, 19.732], [9.575, 5.212, 19.755], [1.802, 5.479, 19.906], [1.54, 1.817, 22.049], [0.419, 7.068, 21.76], [4.616, 3.601, 17.884], [6.79, 1.815, 22.058], [4.39, 1.814, 19.77], [1.817, 3.643, 18.128], [5.979, 8.72, 18.086], [8.465, 7.059, 19.517], [5.675, 3.566, 21.766], [4.318, 5.357, 19.658], [1.539, 8.818, 22.048], [0.424, 0.067, 21.759], [0.101, 5.317, 23.575], [5.348, 5.317, 23.578], [9.547, 8.87, 19.694], [3.301, 3.58, 19.46], [9.452, 7.066, 23.152], [8.201, 0.059, 21.572], [6.082, 5.231, 16.092], [7.057, 1.864, 19.927], [4.683, 7.058, 17.849], [8.484, 0.115, 19.464], [2.947, 3.568, 21.568], [9.457, 0.063, 23.152], [8.161, 5.318, 23.526], [8.164, 1.818, 23.527], [0.471, 8.818, 18.17], [2.907, 5.322, 23.522], [1.708, 1.513, 16.466], [7.247, 7.129, 17.844], [6.788, 8.816, 22.056], [2.943, 7.075, 21.566], [0.422, 3.568, 21.76], [2.911, 1.818, 23.521], [4.2, 7.067, 23.151], [5.351, 1.815, 23.578], [3.24, 7.088, 19.367], [2.261, 9.794, 17.594], [8.161, 8.815, 23.528], [5.808, 5.316, 18.118], [4.994, 3.532, 15.057], [8.719, 7.345, 15.925], [3.173, 5.397, 13.803], [9.78, 0.578, 10.433], [4.514, 7.784, 15.257], [7.121, 3.512, 17.941], [0.409, 8.266, 16.104], [9.933, 7.021, 18.115], [6.705, 6.159, 14.438], [8.297, 4.44, 16.065], [1.87, 3.054, 12.609], [0.067, 4.307, 14.333]]}, "structure_after_r2SCAN": {"cell_angstrom": [10.5, 10.5, 29.0], "elements": "O Si Si Si O O O Si O O O Si Si O Si O Si Si Si O Si O O Si O O O Si Si O O O O O Si O O Si O O Si O O O O Si O O Si O O O O Si O Si O O O Si Si O O Si O O O O O O O O Hf O O Hf O O O O Hf O O Hf Hf O Hf O O O Hf O Hf O O O O O Hf O Hf O O O Hf O O Hf O O Hf Hf O O Hf O O O O Hf Hf O O O O Hf O Hf O O Hf O O O Hf O O O Hf O Hf O O Hf Ag Ag Ag O Ag O O O Ag Ag Ag Ag", "tags": "111000111110010001101110010110011100010110000011001010110000011100100001212122111212211222111112212121112212111121222211221111222212112222221121111111111111", "positions_angstrom": [[3.757, 3.731, 12.738], [4.794, 3.593, 11.524], [6.604, 7.121, 9.368], [1.159, 3.825, 6.21], [6.919, 7.622, 6.226], [6.469, 1.469, 6.447], [10.353, 4.089, 10.125], [9.426, 3.481, 11.331], [1.985, 7.221, 14.51], [7.102, 0.263, 11.225], [3.17, 8.072, 10.697], [8.874, 3.632, 6.536], [10.361, 4.846, 8.711], [5.524, 1.883, 15.705], [3.841, 4.795, 6.014], [1.033, 4.197, 7.797], [7.846, 0.888, 7.125], [8.19, 1.006, 10.242], [3.189, 9.65, 10.341], [4.77, 3.497, 5.615], [7.348, 5.56, 11.668], [8.247, 2.569, 10.638], [3.291, 0.591, 14.847], [8.081, 8.376, 7.11], [1.217, 0.791, 8.447], [8.669, 4.715, 12.037], [1.856, 8.238, 7.628], [4.962, 0.539, 15.014], [0.505, 10.46, 9.642], [8.982, 2.022, 6.829], [10.392, 9.069, 9.08], [6.063, 4.536, 11.796], [5.759, 7.877, 10.501], [7.331, 6.857, 12.574], [2.26, 1.358, 7.344], [3.602, 4.779, 7.613], [3.718, 9.927, 8.837], [0.927, 7.288, 15.688], [2.317, 4.683, 5.422], [5.182, 2.011, 11.379], [5.672, 0.589, 11.919], [7.567, 8.204, 8.669], [1.594, 2.268, 6.195], [10.159, 4.002, 5.584], [4.715, 6.122, 5.692], [6.066, 3.047, 6.498], [4.528, 7.38, 12.938], [4.493, 9.938, 11.403], [0.318, 7.854, 8.103], [0.245, 6.421, 8.877], [1.77, 10.302, 10.688], [8.157, 9.908, 6.568], [0.056, 5.885, 15.764], [4.162, 3.597, 8.556], [10.258, 2.79, 12.512], [4.573, 8.021, 11.546], [7.372, 3.883, 5.974], [3.384, 2.216, 8.156], [7.768, 0.681, 8.71], [3.17, 9.232, 7.461], [5.41, 7.195, 6.702], [4.081, 3.974, 10.106], [7.426, 5.936, 10.068], [2.395, 0.873, 16.197], [5.585, 6.609, 8.217], [2.811, 0.039, 6.568], [5.622, 0.419, 13.498], [9.612, 7.793, 6.982], [8.996, 4.578, 7.858], [4.389, 8.449, 6.77], [5.712, 3.369, 8.07], [3.569, 1.234, 17.297], [3.719, 0.455, 22.796], [9.32, 3.953, 17.374], [5.191, 0.456, 21.411], [2.74, 0.467, 19.113], [2.426, 9.213, 23.168], [7.712, 7.455, 21.216], [5.297, 9.688, 15.839], [6.604, 9.102, 19.582], [0.048, 2.357, 17.737], [7.715, 3.956, 21.218], [9.112, 2.26, 19.29], [3.719, 3.956, 22.798], [6.303, 5.709, 21.702], [1.328, 9.164, 19.468], [0.042, 5.626, 17.935], [5.186, 7.457, 21.409], [-0.38, 2.205, 23.219], [-0.38, 9.207, 23.221], [5.355, 2.28, 17.847], [6.568, 5.717, 19.52], [7.94, 3.934, 19.119], [6.487, 0.459, 17.815], [1.502, 7.275, 17.304], [2.466, 0.457, 21.21], [4.867, 9.205, 23.224], [9.569, 0.498, 17.542], [8.971, 3.956, 22.799], [3.935, 9.368, 19.139], [1.053, 5.71, 21.697], [1.296, 2.017, 19.371], [9.104, 5.597, 19.386], [1.31, 5.885, 19.547], [1.056, 2.208, 21.695], [-0.065, 7.459, 21.406], [4.143, 3.963, 17.586], [6.306, 2.206, 21.704], [3.93, 2.171, 19.465], [1.34, 4.02, 17.773], [5.514, 9.077, 17.83], [8.012, 7.437, 19.164], [5.191, 3.957, 21.412], [3.818, 5.718, 19.336], [1.055, 9.208, 21.694], [-0.06, 0.458, 21.405], [-0.382, 5.707, 23.221], [4.864, 5.707, 23.224], [9.083, 9.256, 19.313], [2.814, 3.925, 19.118], [8.969, 7.457, 22.798], [7.717, 0.45, 21.218], [5.269, 5.777, 15.808], [6.593, 2.28, 19.57], [4.196, 7.467, 17.615], [8.032, 0.499, 19.118], [2.464, 3.958, 21.214], [8.974, 0.454, 22.798], [7.678, 5.709, 23.172], [7.68, 2.208, 23.173], [0.008, 9.209, 17.779], [2.424, 5.712, 23.168], [1.191, 1.91, 16.038], [6.764, 7.482, 17.54], [6.305, 9.206, 21.702], [2.46, 7.466, 21.212], [-0.061, 3.959, 21.406], [2.428, 2.209, 23.167], [3.716, 7.458, 22.797], [4.868, 2.206, 23.224], [2.738, 7.471, 19.051], [1.794, 10.208, 17.205], [7.678, 9.206, 23.174], [5.297, 5.702, 17.827], [4.77, 3.838, 14.886], [8.388, 7.548, 15.494], [2.813, 5.53, 13.59], [9.754, 0.579, 10.425], [3.923, 8.038, 15.164], [6.646, 3.925, 17.552], [-0.004, 8.619, 15.72], [9.473, 7.41, 17.744], [6.314, 6.394, 14.241], [7.854, 4.727, 15.674], [1.802, 2.999, 12.642], [-0.1, 4.389, 14.198]]}, "run_times": ["melt and quench of 2 cells with the learned potential PET-MAD, 64 runs (156 atoms): 2,082 to 5,046 s each on 4 vCPUs (AMD EPYC, Intel Xeon).", "r²SCAN relaxation, 124 runs (156 atoms): 103 to 966 s each on 16 vCPUs (AMD EPYC, Intel Xeon).", "HSE06 single point, 4 runs (156 atoms): 426 to 676 s each on 16 vCPUs (AMD EPYC, Intel Xeon)."]}